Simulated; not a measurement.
{"formula": "Ta6Al7", "space_group": "R-3m", "property": "orbital make-up of the electronic states", "method": {"name": "r²SCAN, with Löwdin's projections of the states", "program": "our DFT code", "known_error": "In our tests on 61 crystals, our DFT code and VASP agreed within 0.05 eV on a centre and 1 point on a share nine times in ten, but another choice of orbitals often changes a share by 10 to 60% of itself, and typically moves a centre by 0.1 eV, or by 0.3 for an early metal's d and 0.7 for a metal's p."}, "notes": ["Our DFT code projects the states on free atoms' orbitals, made orthogonal by Löwdin's method, and our own script averages over energy, so counts and shares are approximate.", "A shell's centre is the mean energy of the middle 80% of its filled states, over all its element's atoms, and its marks are the means around their 10% and 90% points. Its count includes its share of the bonds, so a formally empty shell has one too.", "Energies are from the Fermi level, and states are counted down to −17 eV. A shell may have gaps between its marks, so its centre is a mean and needn't be a level. Weight in a distant band can pull a mark far out, and the centre too.", "Densities of states are of both spins, and are converged to about 5%, except beside narrow peaks and in dips. Those at the Fermi level are averaged over about 0.1 eV, so beside a steep edge they take in its tail.", "The rest of the states lies in shells that aren't named, such as most elements' outer s, or in no orbital, as between the atoms. Most metals' empty p shells aren't projected on, so their neighbours' counts and shares take in part of that weight.", "These states are calculated without spin–orbit coupling, which would split Ta 5d."], "structure": {"cell": {"a": 5.115, "c": 27.634}, "sites": [["Ta", "6c", 0, 0, 0.1658], ["Ta", "6c", 0, 0, 0.3519], ["Ta", "6c", 0, 0, 0.4539], ["Al", "3a", 0, 0, 0], ["Al", "18h", 0.1646, 0.8354, 0.7448]], "relaxed_in": "r²SCAN", "starting_structure": "a calculated one from the Open Quantum Materials Database"}, "values": {"filled_shells": {"Ta 5d": {"electrons_per_atom": 4.1, "centre_eV": -2.31, "lower_mark_eV": -5.0, "upper_mark_eV": -0.5}, "Al 3p": {"electrons_per_atom": 2.3, "centre_eV": -4.32, "lower_mark_eV": -8.4, "upper_mark_eV": -1.6}}, "states_at_the_fermi_level_per_eV_per_atom": 0.65, "mean_states_per_eV_per_atom_in_ranges_from_the_fermi_level": {"−1.5 to 0 eV": 0.45, "−0.3 to 0 eV": 0.51, "0 to 0.3 eV": 0.66, "0 to 1.5 eV": 0.53}, "shares_at_the_fermi_level_percent": {"Ta 5d": 75, "Al 3p": 13, "the rest": 12}, "states_at_the_fermi_level_per_eV_per_atom_of_its_element": {"Ta 5d": 1.05, "Al 3p": 0.16}}, "ground_state": {"method": "r²SCAN", "program": "our DFT code", "energy_above_hull_meV_per_atom": 27, "magnetic_order": "none"}, "notes_on_the_results": {"notes": ["Within 1.5 eV of the Fermi level the density of states, per eV and atom and averaged over about 0.1 eV, is highest (0.73) at +0.05 eV. It stays above half of that from −0.38 to +0.97 eV. Within 1.5 eV of the Fermi level it is lowest (0.32) at −0.90 eV."]}, "run_times": {"this_property": ["Our DFT code, r²SCAN single point with density of states (13 atoms, 8×8×8 k-mesh, 15×15×15 k-mesh for the density of states): 33 s on 16 vCPUs (AMD EPYC)."]}}